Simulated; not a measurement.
{"formula": "NiCo2O4", "space_group": "Imma", "property": "orbital make-up of the electronic states", "method": {"name": "r²SCAN+U (U = 2.4 eV on Ni and 2.3 eV on Co), with Löwdin's projections of the states", "program": "our DFT code", "known_error": "In our tests on eleven compounds of Cr to Ni, VASP's U, which acts on other orbitals than our DFT code's, gave the d states 1 to 9 points more of the valence edge, in one made the lowest empty state another band's, and moved the d states' centre up by up to 0.4 eV and the anion's p down by up to 0.6 in the five where those were compared, while another choice of orbitals often changes a share by 10 to 60% of itself."}, "notes": ["Our DFT code projects the states on free atoms' orbitals, made orthogonal by Löwdin's method, and our own script averages over energy, so counts and shares are approximate.", "A shell's centre is the mean energy of the middle 80% of its filled states, over all its element's atoms, and its marks are the means around their 10% and 90% points. Its count includes its share of the bonds, so a formally empty shell has one too.", "What a shell has below the lowest energy that is counted, as in the 2s bands of N, O and F, is left out, so its count can be short.", "Energies are from the valence-band top, and states are counted down to −12 eV. A shell may have gaps between its marks, so its centre is a mean and needn't be a level. Weight in a distant band can pull a mark far out, and the centre too.", "The U lowers the filled states of the shell that it acts on and raises the empty ones, so these figures depend on its size.", "The shares of the highest filled and the lowest empty state are means over any states that are degenerate with them. Those within 0.3 eV can differ, since a flatter band nearby can outweigh that state.", "The rest of the states lies in shells that aren't named, such as most elements' outer s, or in no orbital, as between the atoms. Most metals' empty p shells aren't projected on, so their neighbours' counts and shares take in part of that weight.", "The remaining notes are on the crystal's structure and ground state.", "In our tests on oxides of divalent Mn or Ni, the gap in r²SCAN with a U was mostly too narrow, by up to 1.8 eV.", "r²SCAN+U can choose the wrong magnetic order, or give one to a crystal that really has none."], "caution": "The crystal's structure or ground state is in some doubt; see the notes after the results.", "values": {"filled_shells": {"Ni 3d": {"electrons_per_atom": 8.1, "centre_eV": -3.24, "lower_mark_eV": -5.8, "upper_mark_eV": -1.1}, "Co 3d": {"electrons_per_atom": 7.2, "centre_eV": -2.18, "lower_mark_eV": -5.4, "upper_mark_eV": -0.7}, "O 2p": {"electrons_per_atom": 5.1, "centre_eV": -3.8, "lower_mark_eV": -6.3, "upper_mark_eV": -0.9}}, "shares_within_0.3_eV_of_the_valence_band_top_percent": {"O 2p": 43, "Co 3d": 34, "Ni 3d": 21, "the rest": 2}, "shares_within_0.3_eV_of_the_conduction_band_bottom_percent": {"Co 3d": 44, "Ni 3d": 36, "O 2p": 10, "the rest": 10}, "shares_of_the_highest_filled_state_percent": {"O 2p": 48, "Co 3d": 26, "Ni 3d": 25, "the rest": 2}, "shares_of_the_lowest_empty_state_percent": {"Co 3d": 57, "Ni 3d": 16, "O 2p": 8, "the rest": 19}}, "structure": {"cell": {"a": 5.682, "b": 5.911, "c": 7.805}, "sites": [["Ni", "4e", 0, 0.25, 0.6383], ["Co", "4a", 0, 0, 0], ["Co", "4c", 0.25, 0.25, 0.25], ["O", "8h", 0, 0.0377, 0.2427], ["O", "8i", 0.2207, 0.25, 0.0058]], "relaxed_in": "r²SCAN+U (U = 2.4 eV on Ni and 2.3 eV on Co)", "starting_structure": "a calculated one from the Materials Project"}, "ground_state": {"method": "r²SCAN+U", "program": "our DFT code", "energy_above_hull_meV_per_atom": 20, "magnetic_order": "antiferromagnetic"}, "notes_on_the_results": {"notes": ["The remaining notes are on the crystal's structure and ground state.", "The crystal's relaxation began in space group P-1 with 14 atoms in the primitive cell, and ended within 0.03 Å of the higher symmetry of space group Imma.", "The electrons with a U may settle in several states, and this is the lowest that a search found in this cell."]}, "run_times": {"this_property": ["Our DFT code, r²SCAN+U single point with density of states (28 atoms, 75 k-points, 726-point k-mesh for the density of states, spin-polarised): 2.3 min on 16 vCPUs (AMD EPYC)."]}}